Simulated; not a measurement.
{"formula": "Lu5Y3O12", "space_group": "I2_12_12_1", "property": "refractive index and optical absorption", "method": {"name": "r²SCAN by independent particles, moved to HSE06's gap, without excitons, local fields, phonons or spin–orbit coupling", "program": "dft", "known_error": "In our tests on 54 crystals with direct gaps over 1.2 eV, it missed the refractive index measured below the gap by 3% on average, while Abbe numbers were about a quarter too high, and absorption near the edge was often only half the measured."}, "notes": ["r²SCAN puts lutetium's filled 4f level too high, so it may form the valence top here or mix into it, where a real crystal's doesn't.", "The remaining notes are on the crystal's structure and ground state.", "The gap in r²SCAN is typically 20 to 30% too narrow, by our tests."], "structure": {"cell": {"a": 10.451, "b": 10.452, "c": 10.448}, "sites": [["Lu", "4a", 0.2169, 0, 0.25], ["Lu", "4a", 0.7183, 0, 0.25], ["Lu", "4b", 0.25, 0.7181, 0], ["Lu", "4c", 0, 0.25, 0.2828], ["Lu", "4c", 0, 0.25, 0.7809], ["Y", "4b", 0.25, 0.2187, 0], ["Y", "8d", -0.0003, 0.4983, 0.501], ["O", "8d", 0.0966, 0.141, 0.1317], ["O", "8d", 0.1002, 0.3556, 0.6301], ["O", "8d", 0.1302, 0.0993, 0.8552], ["O", "8d", 0.1306, 0.4003, 0.357], ["O", "8d", 0.1412, 0.3717, 0.8986], ["O", "8d", 0.1436, 0.1307, 0.4006]], "relaxed_in": "r²SCAN", "starting_structure": "a guess, made by putting other elements into another crystal's structure, and relaxing or resizing it with learned potentials"}, "values": {"refractive_index_at_long_wavelengths": 1.91, "electronic_permittivity": 3.66, "refractive_index_at_589_nm": 1.94, "birefringence_at_long_wavelengths": 0.002, "birefringence_at_589_nm": 0.002, "abbe_number": 47, "onset_of_direct_absorption_at_1_per_μm_eV": 5.59, "onset_above_band_gap_eV": 0.05, "onset_of_direct_absorption_at_10_per_μm_eV": 6.57, "direct_absorption_at_589_nm_per_μm": 0, "efficiency_of_an_ideal_solar_cell_0.5_μm_thick_by_direct_absorption_percent": 0.0}, "ground_state": {"method": "r²SCAN", "program": "dft", "energy_above_hull_meV_per_atom": 2, "magnetic_order": "none"}, "notes_on_the_results": {"notes": ["Every transition is moved up by 1.18 eV, which makes the least direct gap 5.55 eV, as in HSE06. That is also its band gap, to within 0.02 eV.", "The transition across r²SCAN's least direct gap, at Γ, is allowed: its Kane energy 2|p|²/m is 1.74 eV, as a mean over polarisations (2.6 along a, 0.00 along b and 2.6 along c). That is summed over the 2 transitions within about 0.03 eV of the lowest.", "The polarisations' onsets lie close together: their spread, from where one reaches 1 per μm to where all do, is 0.03 eV.", "Up to 13 eV, the mean ε₂, smoothed, has peaks of 4.9 at 9.5 eV and 4.9 at 11.6 eV.", "The onsets share the error of HSE06's gap. In our tests on crystals other than halides to which it gave 4 to 6 eV, HSE06 missed 14 measured band gaps by 0.4 eV on average, nearly always too narrow, and 28 edges of absorption by as much, either way."]}, "run_times": {"this_property": ["HSE06 single point with band energies (40 atoms, 2×2×2 k-mesh, bands at 3 k-points): 89 s on 16 vCPUs (AMD EPYC).", "r²SCAN single point with independent-particle optics (40 atoms, 3×3×3 k-mesh, 201 empty bands): 13 min on 16 vCPUs (AMD EPYC).", "r²SCAN single point with independent-particle optics (40 atoms, 3×3×3 k-mesh, 1 k-point for the optics, 150 empty bands): 2.2 min on 4 vCPUs (AMD EPYC).", "Together these used 3.9 vCPU-hours."]}}